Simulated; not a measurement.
{"property": "XPS core-level shifts at a defect", "host": "germanium", "formula": "Ge", "space_group": "Fd-3m", "defect": "Bi on a site of Ge next to P on a site of Ge", "symbol": "Bi_Ge–P_Ge(0)", "charge": 0, "series": ["Core-level shifts of Bi in germanium", "Core-level shifts of P in germanium", "Core-level shifts of the host's atoms around a guest on a site of Ge next to P on a site of Ge in germanium"], "method": "Every value is calculated by DFT, and not measured, in the plane-wave PAW program VASP 6.6.1. The cell has 216 sites, on the measured lattice (at 298 K, doi:10.1107/S0021889875010965), with one mean-value k-point, a cutoff of 410 eV, a finer grid for the density than usual and the PAW files Bi_d, Ge_GW and P_GW. The Ge that gets a hole has Ge_d_GW instead, whose d shell is in the valence, both with the hole and without, but not in the relaxation or the table of atoms. The start is the lowest state of this charge in an earlier search of many sites, shapes and spins, in r²SCAN and HSE06. Its relaxation is in the meta-GGA r²SCAN, as a closed shell. That state's bonds, charges and core levels are used to choose at most three atoms, within 5.5 Å of the defect. On that structure, r²SCAN, the screened hybrid HSE06 and the GGA PBEsol give each one's binding energy as the difference of two total energies (ΔSCF), without and with a whole core hole. Its electron leaves the cell, the valence electrons relax, and the atoms and the other core electrons are held. The hole has no spin, and there is no spin–orbit coupling. Such an energy holds a constant of the PAW file, so only its shift is given, from a reference in the same supercell. Our own code aligns each cell with the perfect one by its far atoms' core levels, and takes out the potential of a charged defect's images, as Kumagai and Oba's point charges (Phys. Rev. B 89, 195205) in the crystal's calculated static permittivity. Bader charges are from critic2, with the smooth valence density summed in the whole density's basins, so they can differ from all-electron ones. The warm-ups start from neutral atoms' density, which in a charged cell draws a harmless warning from VASP's mixer (BRMIX).", "definitions": "A positive shift is to a higher binding energy. It's that between two peaks of one sample, with one Fermi level, in the limit of few defects. A defect that moves the Fermi level also moves all the peaks together, which isn't counted. A charged defect's own potential is counted, with no screening by free carriers or by a nearby defect of the other sign. The initial-state part is from the Kohn–Sham core level in the ground state, and the screening part is the rest, which is negative where the electrons screen the hole better than at the reference. The final state is the one that an SCF with a closed shell reached, and there are no satellites, widths or intensities. Few atoms lie beside a dilute defect, so a shift doesn't show that its peak could be seen. A small v is a vacancy.", "lab_check": "This method missed its lab check, whose mark was a mean miss of 25%. On 36 shifts of a host's atom with one or two known bonds changed, r²SCAN's mean miss was 0.63 eV, or 56% of the measured shifts' mean size (59% in HSE06 and 52% in PBEsol). Of the 34 that were measured at 0.3 eV or more, it gave 33 the right sign and 1 almost no shift, but it gave the smaller shift of Si–H in silicon the wrong sign. All are lines of O, C, Si, Ge or As, so no metal's line was checked, and none was measured at a lone defect in a bulk crystal. They are of the same bond at a surface, at an interface or in a film, where its strain, screening and charge differ. Our shift was too large in 13 of the 14 where our defect was charged (mostly O–H), and too small in 15 of the 22 where it was neutral. On 6 shifts between two forms of a guest, mostly in heavily doped or implanted samples, r²SCAN's mean miss was 2.55 eV (89%), with every sign right. Most of that miss is from two shifts in SiO₂ between forms of opposite charge, which it made about 2.5 times too large.", "known_error": "In our tests in r²SCAN, a cell about twice as large moved 35 shifts at 16 charged defects by a mean 0.02 eV (1.5% of their mean size) and at most 0.08, and 12 shifts at 6 neutral ones by a mean 0.04 eV (6%) and at most 0.15, at a deep defect in silicon. A cutoff of 600 eV with harder PAW files for the light elements moved 20 shifts by a mean 0.01 eV (0.7%). Like atoms' core levels in the perfect cells differ by up to 0.04 eV, and mostly by under 0.01, so a shift of under 0.1 eV means little. Searching 61 defects again, with three times the random moves, found a lower state at 7 of their 183 stable charges (4%).", "notes": ["With one k-point, atoms that should be alike beside a deep defect in silicon can differ in their places and shifts, and the most shifted of them is the one given. This host's narrow gap probably gives it the same error.", "Bi's PAW file holds its 5s and 5p shells frozen. It wasn't tested, but in our tests on gas molecules such files made W's and Pt's 4f shifts 31 and 4% larger than all-electron ΔSCF's in PySCF.", "In our tests on a few gas molecules, the frozen core of this PAW file for P made P 2p shifts about 8% larger than all-electron ΔSCF's in PySCF."], "lines": [{"line": "Bi 4f", "atom": "Bi1", "which": "the defect's own Bi", "neighbours_in_r²SCAN": "3 Ge at 2.71 Å and 1 P at 3.26 Å", "Bader_charge_in_r²SCAN_e": 0.19, "against": "the line of Bi_Ge(+1) in the same crystal", "shift_eV": {"r²SCAN": -0.75, "HSE06": -0.74, "PBEsol": -0.67}, "agreement_between_methods": "The three methods agree on the sign. They span 0.08 eV, or 11% of their mean size.", "parts_in_r²SCAN_eV": {"initial_state": -0.75, "screening": 0.0}, "alignment_and_images_included_in_r²SCAN_eV": -0.15, "reference_sites_in_r²SCAN": [{"neighbours": "4 Ge at 2.68 to 2.69 Å", "Bader_charge_e": 0.04}]}, {"line": "P 2p", "atom": "P2", "which": "the defect's own P", "neighbours_in_r²SCAN": "3 Ge at 2.36 Å", "Bader_charge_in_r²SCAN_e": -0.61, "against": "the line of P_Ge(+1) in the same crystal", "note": "With the hole in the reference the lowest empty level lies only 0.19 eV in PBEsol above the highest filled one, at this k-point. So some charge may have fallen towards that hole, or another final state may lie close by, and this shift is less sure.", "shift_eV": {"r²SCAN": -1.37, "HSE06": -1.38, "PBEsol": -1.18}, "agreement_between_methods": "The three methods agree on the sign. They span 0.20 eV, or 15% of their mean size.", "parts_in_r²SCAN_eV": {"initial_state": -1.29, "screening": -0.08}, "alignment_and_images_included_in_r²SCAN_eV": -0.11, "reference_sites_in_r²SCAN": [{"neighbours": "4 Ge at 2.42 Å", "Bader_charge_e": -0.59}]}, {"line": "Ge 2p", "atom": "Ge3", "which": "the Ge whose bonds the defect changes most, or one of several such, which is on or near a site of its own, 2.4 Å from the nearest part of the defect", "neighbours_in_r²SCAN": "1 P at 2.36 Å and 3 Ge at 2.45 to 2.47 Å", "Bader_charge_in_r²SCAN_e": 0.15, "against": "the line of Ge in the perfect crystal", "shift_eV": {"r²SCAN": 0.12, "HSE06": 0.14, "PBEsol": 0.11}, "agreement_between_methods": "The three methods agree on the sign. They span 0.03 eV, or 24% of their mean size.", "parts_in_r²SCAN_eV": {"initial_state": 0.15, "screening": -0.03}, "alignment_and_images_included_in_r²SCAN_eV": 0.05, "reference_sites_in_r²SCAN": [{"neighbours": "4 Ge at 2.45 Å", "Bader_charge_e": 0.0}]}], "structure_in_r²SCAN": {"shape": "One Bi lies 0.40 Å from a 4-fold site of Ge, with 3 Ge at 2.71 Å and 1 P at 3.26 Å. One P lies between the sites, with 3 Ge at 2.36 Å. A 4-fold site of Ge is empty, 2.05 Å from the Bi and 1.21 Å from the P. Those two atoms are 3.26 Å apart.", "largest_force_eV_per_Å": 0.02, "triplet_above_the_closed_shell_at_this_structure_and_k_point_eV": 0.73, "nearest_and_most_shifted_atoms": {"columns": "atom, x, y and z (Å from the defect's middle), Bader charge (e), and initial-state shift (eV; Bi 4f, Ge 2p and P 2p) from its own site in the perfect crystal, or for one of the defect's own atoms from its reference. The initial-state shifts of Ge are rough here, with the d shell frozen, which has moved them by up to 0.6 eV, or more than their size", "rows": ["Bi1 1.022 1.023 -1.023 +0.19 -0.75", "P2 -0.861 -0.862 0.862 -0.61 -1.29", "Ge3 -1.620 -1.621 -1.234 +0.15 +0.15", "Ge4 -1.620 1.235 1.621 +0.15 +0.15", "Ge5 1.235 -1.622 1.622 +0.15 +0.15", "Ge6 2.739 2.739 0.176 -0.05 -0.07", "Ge7 2.739 -0.177 -2.739 -0.05 -0.07", "Ge8 -0.176 2.740 -2.740 -0.05 -0.07", "Ge9 -3.047 -0.157 3.047 +0.03 -0.10", "Ge10 -0.157 -3.048 3.048 +0.03 -0.10", "Ge11 -3.047 -3.048 0.157 +0.03 -0.10", "Ge12 -1.586 -1.587 4.409 +0.01 -0.01", "Ge13 -4.408 -1.586 1.586 +0.01 -0.01", "Ge14 -1.586 -4.409 1.587 +0.01 -0.01", "Ge15 -2.970 2.660 0.130 +0.00 +0.09", "Ge16 -2.970 -0.130 -2.661 +0.00 +0.09", "Ge17 -4.447 1.255 4.448 -0.02 -0.13", "Ge18 1.255 -4.449 4.449 -0.02 -0.13", "Ge19 -4.448 -4.448 -1.255 -0.02 -0.13"]}, "references": {"Bi_Ge(+1)": "One Bi lies on a 4-fold site of Ge, with 4 Ge at 2.68 to 2.69 Å.", "P_Ge(+1)": "One P lies on a 4-fold site of Ge, with 4 Ge at 2.42 Å."}, "primitive_cell_Å": ["0.0000 2.8289 -2.8289", "-2.8285 -2.8288 0.0000", "0.0000 2.8289 2.8289"], "supercell_matrix": [[3, 6, 3], [3, 0, 3], [3, 0, -3]], "nearest_image_Å": 17}, "run_times": ["r²SCAN relaxation in VASP, with core levels and a triplet's single point, 3 runs (216 atoms): 1,242 to 1,741 s each on 16 vCPUs (AMD EPYC).", "r²SCAN relaxation of the perfect cell in VASP, with core levels (216 atoms): 403 s on 16 vCPUs (AMD EPYC).", "r²SCAN single point in VASP, and its Bader charges in critic2, 4 runs (216 atoms): 897 to 1,223 s each on 16 vCPUs (AMD EPYC, Intel Xeon).", "r²SCAN single points without a core hole and with each, in VASP, from a semilocal warm-up, 5 runs (216 atoms): 749 to 1,324 s each on 16 vCPUs (AMD EPYC, Intel Xeon).", "HSE06 single point without a core hole, in VASP, from a semilocal warm-up, 6 runs (216 atoms): 1,335 to 2,029 s each on 16 vCPUs (AMD EPYC, Intel Xeon).", "HSE06 single point with a core hole, in VASP, from a semilocal warm-up, 6 runs (216 atoms): 1,588 to 2,803 s each on 16 vCPUs (AMD EPYC, Intel Xeon).", "PBEsol single points without a core hole and with each, in VASP, from a semilocal warm-up, 5 runs (216 atoms): 379 to 576 s each on 16 vCPUs (AMD EPYC, Intel Xeon).", "PBEsol single point without a core hole, in VASP, from a semilocal warm-up (216 atoms): 180 s on 16 vCPUs (AMD EPYC)."]}